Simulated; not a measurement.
{"material": "amorphous Ge₂₂Te₇₀Se₈", "family": "selector and phase-change alloys", "design": {"base": "Te", "second": "Se", "second_percent": 8, "third": "Ge", "third_percent": 22, "fourth": null, "fourth_percent": 0}, "nominal_atomic_percent": {"Ge": 22.0, "Se": 8.0, "Te": 70.0}, "method": "One cell of this glass, which learned potentials quenched from the melt and DFT then relaxed. One cell's values scatter about the glass's. The melts were cooled under a load, which was chosen to bring six trial glasses near their measured densities. So fast a quench leaves more disorder than a real glass has, and the composition may really crystallise or unmix. VASP then calculated the cells in r²SCAN+rVV10 at one k-point, without spin. A cell counts as relaxed if no force is over 0.15 eV/Å. A learned potential proposes how the ions follow a strain or a field, and directions in which it slides are pinned. That can leave one cell's modulus a fifth too high. The moduli are Voigt's averages, an upper bound. Neighbours are counted within 0.4 Å of the sum of their covalent radii but not across four-membered rings, and their means are over the atoms. The mean bond length averages each kind of bond's median. The formation energy is from the elements' crystals and molecules, whose runs had their own cutoff and k-meshes, with no correction. The electrons' responses are plain r²SCAN's. The spectrum is of independent electrons on a finer mesh, with the empty bands raised by HSE06's shift. Tauc's line is fitted where α is 100,000 to 400,000 per cm. The index is at 1550 nm, from that spectrum alone. The index leaves out the defects' absorption, below the Tauc gap or under 0.25 eV in r²SCAN. A nearly gapless cell's index can be a fifth from the others'.", "check_against_measurements": {"summary": "Against measurements on chalcogenide films and glasses, this method's mean error, and its root-mean-square error in a change, were: density 3% low and 4% (32 cases, and 1 with no value); Young's modulus 14% low and 20% (32 cases); index 7% high and 11% (18 cases); dielectric constant κ 4% high and 24% (8 cases, and 2 with no value); Tauc gap 22% low and 29% (27 cases). Over amorphous materials of all sorts, they were 1% high and 2% for 50 bond lengths, and 1% high and 13% for 53 coordination numbers. Between like materials the Tauc gap did no better than predicting no change. There were too few cases to judge dielectric constant κ. No formation energy or thermal conductivity was compared.", "properties": {"density": {"bar": "met", "least_change_taken_as_resolved": "10%"}, "Young's modulus": {"bar": "missed, with an error in a change of 20%, against a bar of 13% and 44% for predicting no change", "least_change_taken_as_resolved": "22%"}, "refractive index": {"bar": "missed, with an error in a change of 11%, against a bar of 3.5% and 22% for predicting no change", "least_change_taken_as_resolved": "13%"}, "mean bond length": {"bar": "missed, with an error in a change of 2.7% among films, against a bar of 2% and 22% for predicting no change", "least_change_taken_as_resolved": "4%"}, "mean coordination number": {"bar": "missed, with an error in a change of 13% (15% among films), against a bar of 10% and 69% for predicting no change", "least_change_taken_as_resolved": "17%"}}, "failed": {"Tauc gap, between like materials": "an error in a change of 29%, against a bar of 9% and 24% for predicting no change"}}, "atoms_in_the_cell": {"Ge": 22, "Se": 8, "Te": 70}, "density_g_per_cm3": 5.32, "youngs_modulus_gpa": 18.014, "mean_coordination": 2.54, "mean_bond_length_angstrom": 2.668, "formation_energy_ev_per_atom": 0.042, "refractive_index": 4.256, "tauc_gap_ev": 0.713, "bulk_modulus_gpa": 14.91, "shear_modulus_gpa": 6.936, "electronic_dielectric_constant": 15.113, "hse06_gap_between_levels_at_gamma_ev": 0.876, "failures": [], "structure_from_the_learned_potential": {"cubic_cell_side_angstrom": 14.913, "positions_angstrom": {"Ge": [[6.448, 8.326, 4.81], [1.166, 6.332, 8.699], [0.4, 12.388, 0.878], [13.234, 11.689, 3.796], [4.266, 12.97, 11.604], [8.452, 9.003, 9.175], [13.075, 14.675, 6.855], [7.4, 6.134, 1.078], [4.557, 0.984, 4.836], [12.483, 3.149, 14.06], [14.308, 8.952, 6.305], [6.748, 5.907, 10.411], [10.898, 2.2, 4.696], [13.845, 10.925, 12.748], [4.026, 13.909, 1.952], [8.437, 5.01, 4.736], [9.925, 0.429, 13.973], [6.778, 10.66, 2.418], [8.122, 3.522, 13.096], [9.279, 2.956, 1.722], [1.874, 0.526, 7.269], [8.178, 1.0, 6.032]], "Se": [[4.983, 9.361, 3.237], [2.286, 1.622, 5.204], [4.66, 1.256, 2.461], [0.206, 10.519, 4.678], [13.418, 12.62, 14.371], [10.001, 2.345, 6.892], [10.713, 4.306, 3.602], [14.391, 13.512, 2.798]], "Te": [[10.089, 12.479, 1.952], [14.063, 4.139, 11.229], [9.619, 5.065, 14.876], [8.737, 7.555, 3.753], [4.236, 1.724, 13.929], [0.717, 2.316, 8.782], [8.812, 5.029, 8.929], [4.801, 11.098, 9.804], [1.776, 4.32, 7.2], [2.714, 0.014, 10.815], [11.586, 9.627, 12.188], [2.277, 14.173, 14.86], [8.658, 0.646, 9.702], [7.938, 13.805, 7.556], [0.299, 6.368, 1.457], [12.553, 4.675, 7.636], [10.867, 6.627, 6.646], [13.54, 6.514, 9.429], [3.401, 11.64, 13.654], [0.221, 12.21, 10.912], [10.428, 5.8, 11.057], [11.697, 1.138, 0.868], [11.51, 12.856, 5.557], [13.394, 1.517, 4.887], [5.98, 7.919, 8.797], [13.376, 10.24, 8.379], [11.705, 10.295, 2.216], [12.919, 14.659, 11.469], [6.107, 2.586, 6.139], [2.945, 3.882, 0.181], [6.293, 1.341, 10.937], [1.312, 9.948, 9.782], [2.809, 12.793, 3.94], [0.819, 9.802, 1.393], [13.925, 3.867, 1.639], [7.38, 10.592, 13.234], [14.552, 1.77, 12.899], [12.794, 7.488, 4.797], [14.671, 6.603, 12.776], [1.323, 2.387, 1.927], [3.936, 5.414, 3.509], [1.303, 6.483, 4.003], [3.282, 4.174, 11.337], [4.159, 7.816, 14.819], [8.785, 7.966, 11.843], [5.059, 13.383, 5.439], [6.347, 14.066, 12.692], [6.326, 12.932, 1.217], [11.998, 0.864, 9.059], [1.832, 8.114, 6.896], [0.366, 13.362, 7.155], [6.914, 10.24, 6.481], [5.616, 5.665, 13.942], [2.633, 6.847, 10.809], [7.642, 1.418, 14.837], [8.008, 9.131, 0.61], [4.775, 9.286, 12.462], [10.043, 12.664, 13.593], [6.836, 4.061, 2.705], [10.327, 2.224, 12.08], [5.118, 6.388, 5.916], [7.645, 11.506, 10.024], [12.177, 7.275, 13.753], [8.386, 11.468, 4.328], [9.108, 0.598, 3.609], [5.124, 3.968, 9.332], [10.698, 12.372, 10.839], [10.872, 10.582, 7.118], [4.007, 14.462, 8.349], [0.874, 9.285, 13.558]]}}, "structure_relaxed_by_dft": {"cubic_cell_side_angstrom": 15.16, "positions_angstrom": {"Ge": [[6.622, 8.507, 5.173], [1.285, 6.486, 8.642], [0.165, 12.6, 1.456], [13.107, 12.233, 4.178], [4.191, 13.177, 11.726], [8.594, 9.235, 9.67], [13.0, 15.151, 6.831], [7.62, 6.393, 0.633], [4.547, 0.875, 4.691], [13.025, 3.355, 14.814], [14.077, 9.235, 6.536], [7.332, 5.669, 10.564], [10.955, 2.441, 4.596], [14.418, 10.861, 13.61], [4.056, 13.723, 1.871], [8.678, 5.211, 4.755], [10.259, 0.699, 14.131], [6.912, 10.588, 2.417], [8.364, 3.583, 13.071], [9.29, 3.214, 1.615], [1.778, 0.59, 7.276], [8.201, 1.103, 5.797]], "Se": [[5.213, 9.274, 3.39], [2.309, 1.598, 5.173], [4.719, 0.861, 2.281], [14.967, 11.073, 5.213], [13.626, 12.667, 14.944], [9.901, 2.509, 6.728], [10.844, 4.536, 3.457], [14.348, 13.986, 3.146]], "Te": [[10.012, 12.399, 1.783], [14.583, 4.282, 11.482], [9.788, 5.264, 14.844], [8.991, 7.858, 4.313], [4.237, 1.085, 13.93], [0.768, 2.542, 8.666], [9.507, 4.862, 9.118], [4.531, 11.22, 9.95], [2.121, 4.492, 7.183], [2.591, 15.07, 10.856], [12.333, 9.647, 12.613], [2.024, 14.035, 0.197], [8.627, 0.85, 9.661], [7.999, 14.302, 7.535], [0.487, 6.277, 1.509], [13.125, 4.671, 7.519], [11.131, 6.46, 6.806], [13.924, 6.402, 9.549], [3.285, 11.604, 13.694], [0.509, 12.339, 11.843], [11.005, 5.955, 11.157], [11.958, 1.211, 0.933], [11.413, 13.265, 5.865], [13.445, 1.895, 5.06], [6.519, 7.793, 9.038], [12.815, 10.064, 8.651], [11.882, 10.571, 2.59], [13.255, 14.368, 10.674], [6.133, 2.699, 5.638], [2.228, 3.072, 14.629], [6.267, 1.506, 10.906], [1.485, 10.707, 9.835], [3.045, 12.656, 4.007], [0.61, 10.139, 2.361], [14.458, 3.785, 2.097], [7.725, 10.52, 13.192], [15.057, 1.954, 13.517], [12.869, 7.713, 4.861], [15.138, 6.415, 13.156], [1.673, 2.284, 2.083], [3.828, 5.739, 3.863], [1.248, 6.932, 4.064], [3.667, 4.464, 11.16], [4.352, 8.083, 15.049], [9.273, 8.095, 12.03], [5.125, 13.649, 5.55], [6.311, 14.354, 12.754], [6.066, 12.411, 0.686], [12.116, 1.123, 9.042], [1.476, 8.608, 7.112], [0.05, 13.868, 7.256], [6.98, 10.594, 6.686], [5.773, 5.982, 13.975], [2.903, 7.044, 10.662], [7.869, 1.491, 14.852], [8.419, 9.0, 0.796], [4.727, 9.494, 12.573], [10.24, 13.255, 13.654], [6.989, 4.679, 2.554], [10.742, 2.43, 12.258], [5.186, 6.536, 6.19], [7.675, 11.578, 10.524], [12.708, 7.358, 14.102], [8.433, 11.831, 4.164], [9.329, 0.729, 3.422], [5.592, 4.017, 9.195], [10.976, 12.819, 10.976], [10.098, 10.249, 7.686], [3.817, 14.545, 8.348], [1.039, 9.31, 14.855]]}}, "run_times": ["melt and quench on a learned NEP in LAMMPS, and an anneal on PET-MAD-S 1.6, 6 runs (100 atoms): 876 to 1,317 s each on 4 vCPUs (AMD EPYC).", "r²SCAN+rVV10 relaxation in VASP, 6 runs (100 atoms): 559 to 3,362 s each on 16 vCPUs (AMD EPYC, Intel Xeon).", "r²SCAN response to a field in VASP, 2 runs (100 atoms): 2,641 to 7,321 s each on 16 vCPUs (AMD EPYC, Intel Xeon).", "r²SCAN+rVV10 force constants in VASP, 2 runs (100 atoms): 724 to 790 s each on 16 vCPUs (AMD EPYC, Intel Xeon).", "r²SCAN+rVV10 elastic constants in VASP, 6 runs (100 atoms): 749 to 2,024 s each on 16 vCPUs (AMD EPYC, Intel Xeon).", "HSE06 levels in VASP, 4 runs (100 atoms): 170 to 327 s each on 16 vCPUs (AMD EPYC, Intel Xeon).", "r²SCAN optical spectrum in VASP, 4 runs (100 atoms): 660 to 1,162 s each on 16 vCPUs (AMD EPYC).", "r²SCAN response to a field in VASP, with no result, 2 runs: 168 to 171 s each on 16 vCPUs (AMD EPYC)."]}